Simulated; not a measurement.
{"formula": "Cs2NaAg3F12", "space_group": "R-3", "property": "electric field gradients and quadrupole couplings", "method": {"name": "r²SCAN", "program": "dft", "known_error": "In our tests on 74 crystals, 83 quadrupole couplings of various elements lay typically 10% from the measured ones, and within 25% four times in five, though small ones can be far off."}, "notes": ["The gradients are for atoms at rest. Vzz is the tensor's principal value of largest size. A coupling is the size of eQVzz/h, for the isotope's tabulated quadrupole moment Q (Stone, IAEA, INDC(NDS)-0833, 2021). A site's number counts its element's sites in the structure's order.", "The remaining notes are on the crystal's structure and ground state.", "In our tests on oxides and fluorides of Cu or Ag that is beyond divalent, the gap in r²SCAN was typically 45 to 65% narrower than HSE06's, which may itself be too wide."], "structure": {"cell": {"a": 7.852, "c": 17.706}, "sites": [["Cs", "6c", 0, 0, 0.3686], ["Na", "3a", 0, 0, 0], ["Ag", "9d", 0.5, 0, 0.5], ["F", "18f", 0.0036, 0.2271, 0.9217], ["F", "18f", 0.0648, 0.8063, 0.2276]], "relaxed_in": "r²SCAN", "starting_structure": "a guess, made by putting other elements into another crystal's structure, and relaxing or resizing it with learned potentials"}, "values": {"sites": {"Cs": {"Vzz_1e21_V_per_m2": 2.36, "asymmetry": 0.0, "isotope": "133Cs", "quadrupole_coupling_size_MHz": 0.196, "highest_NQR_line_MHz": 0.042}, "Na": {"Vzz_1e21_V_per_m2": -0.54, "asymmetry": 0.0, "Vzz_axis": "along c", "isotope": "23Na", "quadrupole_coupling_size_MHz": 1.35, "highest_NQR_line_MHz": 0.674}, "Ag": {"Vzz_1e21_V_per_m2": -20.0, "asymmetry": 0.07}, "F1": {"Vzz_1e21_V_per_m2": 21.0, "asymmetry": 0.03}, "F2": {"Vzz_1e21_V_per_m2": 21.1, "asymmetry": 0.05}}}, "ground_state": {"method": "r²SCAN", "program": "dft", "energy_above_hull_meV_per_atom": 4, "magnetic_order": "none"}, "run_times": {"this_property": ["r²SCAN single point with electric field gradients (18 atoms, 5×5×5 k-mesh): 24 s on 4 vCPUs (Intel Xeon)."]}}